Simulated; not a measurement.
{"formula": "Mn2IrGe", "space_group": "P4/mmm", "property": "electric field gradients and quadrupole couplings", "method": {"name": "r²SCAN", "program": "dft", "known_error": "These runs use the DFT code's usual PAW data, as the ground state did."}, "notes": ["The gradients are for atoms at rest. Vzz is the tensor's principal value of largest size. A coupling is the size of eQVzz/h, for the isotope's tabulated quadrupole moment Q (Stone, IAEA, INDC(NDS)-0833, 2021).", "Spin–orbit coupling is left out, which can move the gradients at and beside Ir. In our tests it moved some heavy elements' by next to nothing, and Bi's in Bi₂Se₃ by over half.", "The remaining notes are on the crystal's structure and ground state.", "r²SCAN can give a metal moments that are too large, or that the real one lacks, and can choose the wrong order.", "r²SCAN's large moments on Mn made several metals' volumes over 5% too large in our tests."], "caution": "Some of these results are doubtful; see the notes after them.", "structure": {"cell": {"a": 3.827, "c": 3.843}, "sites": [["Mn", "2e", 0, 0.5, 0.5], ["Ir", "1a", 0, 0, 0], ["Ge", "1c", 0.5, 0.5, 0]], "relaxed_in": "r²SCAN", "starting_structure": "a calculated one from the Alexandria database"}, "values": {"sites": {"Mn": {"Vzz_1e21_V_per_m2": -4.67, "asymmetry": 0.76, "isotope": "55Mn", "quadrupole_coupling_size_MHz": 37.3, "highest_NQR_line_MHz": 10.3}, "Ir": {"Vzz_1e21_V_per_m2": -26.9, "asymmetry": 0.34, "Vzz_axis": "along c", "isotope": "191Ir", "quadrupole_coupling_size_MHz": 531, "highest_NQR_line_MHz": 271}, "Ge": {"Vzz_1e21_V_per_m2": -2.39, "asymmetry": 0.0, "isotope": "73Ge", "quadrupole_coupling_size_MHz": 11.3, "highest_NQR_line_MHz": 1.89}}}, "ground_state": {"method": "r²SCAN", "program": "dft", "energy_above_hull_meV_per_atom": 17, "magnetic_order": "antiferromagnetic"}, "notes_on_the_results": {"notes": ["By Löwdin's projections in the DFT code, Ir's d orbitals hold 8.16 electrons, and dxy + dx²−y² − (dxz + dyz)/2 − dz² is −0.16, with z along the axis of Vzz. These counts move charge from anions to cations, so they compare only between sites with like neighbours, and to about 0.03 electron. A positive imbalance makes Vzz more positive, but uneven p orbitals, which aren't counted, often outweigh it.", "The gradient at Ir is less sure than the known error says.", "At Mn and Ge, a coarser mesh of k-points may change the gradient by up to a quarter, or by 0.04 × 10²¹ V/m² where it is small.", "The gradients are those of the magnetic state, whose order, uneven filling of the orbitals or slight distortion can give a site a gradient or an asymmetry that the structure's symmetry forbids. Where it makes a site's atoms differ, the largest is given. Vzz runs from −2.39 to −1.90 at Ge. An NQR line leaves out the hyperfine field of that order, which would split it.", "The remaining notes are on the crystal's structure and ground state.", "In its magnetic order, a distortion shifts atoms by up to 0.02 Å, which is averaged out in the structure that is given."]}, "run_times": {"this_property": ["r²SCAN single point with electric field gradients (16 atoms, 792 k-points, spin-polarised): 3.2 min on 16 vCPUs (Intel Xeon).", "r²SCAN single point with electric field gradients on a coarser k-mesh as a check (16 atoms, 400 k-points, spin-polarised): 7.3 min on 4 vCPUs (Intel Xeon).", "r²SCAN single point (16 atoms, 400 k-points, spin-polarised): 26 s on 16 vCPUs (AMD EPYC).", "Together these used 88 vCPU-minutes."]}}